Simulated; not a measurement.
{"formula": "InGaO3", "space_group": "P6_3/mmc", "property": "vacancy", "of": {"defect": "Ga vacancy", "charge": 0}, "method": {"name": "r²SCAN supercell, relaxed in a fixed cell", "program": "dft", "known_error": "In 25 pure metals the vacancy's energy was 0.3 eV from the measured one on average and up to 1.1 eV off, and five vacancies other than O's in compounds with a gap were 0.2 to 1.1 eV too low; no alloy or metallic compound was checked, and of magnetic compounds only two oxides, whose O vacancies were 0.3 and 0.9 eV too high."}, "notes": ["It is in a supercell of 90 atoms that repeats every 10.0 Å.", "In the compound the chemical potential of Ga is at most its element's, and wherever it is lower, the vacancy costs less by as much.", "Only the neutral defect was calculated, though in a crystal with a gap a charged one may cost less.", "The remaining notes are on the crystal's structure and ground state.", "The gap of an oxide of Zn, Cd, In or tetravalent Sn in r²SCAN is often half the real one."], "structure": {"cell": {"a": 3.321, "c": 12.045}, "sites": [["In", "2a", 0, 0, 0], ["Ga", "2c", "1/3", "2/3", 0.25], ["O", "2b", 0, 0, 0.25], ["O", "4f", "1/3", "2/3", 0.0875]], "relaxed_in": "r²SCAN", "starting_structure": "a measured one from the Crystallography Open Database"}, "values": {"formation_energy_with_its_atom_put_in_its_element_eV": 9.84, "the_same_with_no_atom_moved_eV": 10.36, "element_as": "α-Ga (space group Cmce)", "change_of_net_moment_muB": 1.0}, "ground_state": {"method": "r²SCAN", "program": "dft", "energy_above_hull_meV_per_atom": 0, "magnetic_order": "none"}, "notes_on_the_results": {"notes": ["Relaxing moves the nearest atoms: 5 O by between 0.53 Å inwards and 0.20 Å outwards. That counts only the distance from the site, and the whole move is up to 1.23 Å. The distances that shorten by 0.4 Å or more, to under 3.6 Å, are 1 O–O from 2.74 to 1.33 Å, 2 In–O from 3.01 to 2.39 Å, 2 Ga–O from 3.86 to 2.88 Å, 2 O–O from 3.32 to 2.69 Å and 1 O–O from 3.92 to 3.33 Å.", "The crystal's gap in r²SCAN is 2.22 eV, and the vacancy leaves 3.0 electrons in it, about 0.4 eV above the valence band, and 1.0 empty states in it, about 1.2 eV above the valence band. Further filled levels lie up to about 0.2 eV above the valence band.", "A learned potential (PET-OMat) gave DFT its first guess. It also pushed the atoms around this vacancy to look for other minima, and the lowest that it reached in that way led DFT to the form that counts. Such a search can miss a still lower one. Three further starting structures for DFT had a new bond between two of the vacancy's anions. Those gave no clearly lower form. Also relaxed: the same site from its first guess, 0.19 eV higher (its largest move is O's 0.13 Å and its highest filled level lies about 0.4 eV above the valence band); the same site from a starting structure with bonded anions, 0.98 eV higher (its largest move is O's 1.04 Å, its shortest new contact is O–O at 1.31 Å and its highest filled level lies about 0.7 eV above the valence band)."]}, "run_times": {"this_property": ["The learned potential PET-OMat, relaxations of a supercell with a vacancy (89 atoms, 1 defect position): 48 s on 16 vCPUs (AMD EPYC).", "r²SCAN relaxation in a fixed cell, 11 runs (2×2×2 k-mesh): from 34 s (89 atoms, 5 steps) to 2.3 min (89 atoms, spin-polarised, 13 steps) on 16 vCPUs (AMD EPYC), summing to 15 min.", "r²SCAN single point, 14 runs (89 atoms, spin-polarised): from 36 s (2×2×2 k-mesh) to 2.6 min (3×3×3 k-mesh) on 16 vCPUs (AMD EPYC), summing to 15 min.", "r²SCAN single point, 2 runs (10 atoms): 4 s (243 k-points) and 5 s (72 k-points) on 4 vCPUs (AMD EPYC).", "Together these used 8.2 vCPU-hours.", "Its runs, timed or not, include those on the perfect crystal, but not any shared ones behind its element's energy."]}}